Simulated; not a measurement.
{"formula": "CuNbF6", "space_group": "P-31c", "property": "Bader charges", "method": {"name": "r²SCAN, with Bader's analysis of the density", "program": "our DFT code", "known_error": "In our tests on over 100 crystals, our DFT code's and VASP's mean charges of an element differed by 0.01 e in the median, and by about 0.3 e at most, in perchlorates, where our DFT code's match a calculation with all the electrons."}, "notes": ["A Bader charge is not an oxidation state: in a salt it's usually smaller, and in an alloy it also counts how the atoms share the space.", "Our own script averages the atoms' charges, and gives any maximum of the density on a bond between two like atoms of a non-metal or metalloid to those atoms.", "The remaining notes are on the crystal's structure and ground state.", "r²SCAN puts Cu's and Ag's filled d levels too high, so such a compound's gap is typically 1 to 2 eV too narrow, and can close."], "structure": {"cell": {"a": 5.087, "c": 9.7}, "sites": [["Cu", "2c", "1/3", "2/3", 0.25], ["Nb", "2b", 0, 0, 0], ["F", "12i", 0.0195, 0.3159, 0.1159]], "relaxed_in": "r²SCAN", "starting_structure": "a calculated one from the Alexandria database"}, "values": {"mean_charges_e": {"Cu": 1.04, "Nb": 3.06, "F": -0.68}, "mean_basin_volumes_Å3": {"Cu": 11.2, "Nb": 8.9, "F": 14.6}}, "ground_state": {"method": "r²SCAN", "program": "our DFT code", "energy_above_hull_meV_per_atom": 28, "magnetic_order": "none"}, "run_times": {"this_property": ["Our DFT code, r²SCAN single point with Bader charges (16 atoms, 256 k-points): 28 s on 4 vCPUs (AMD EPYC)."]}}